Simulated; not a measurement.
{"formula": "Y2NiSn", "space_group": "P2_1/m", "property": "relaxed structure and formation energy", "method": {"name": "r²SCAN", "program": "dft", "known_error": "On alloys and other crystals with few anions or none in our tests, it missed measured formation enthalpies by 0.05 eV per atom and volumes by 1.5% on average. Its competing phases and elements may have used any of our builds. Put on one zero, their energies agreed within 0.13 meV per atom in nine of ten, but about one magnetic run in fifty ended in another state."}, "notes": ["The values with spin–orbit coupling rest on a further run, with no atom moved. All the others leave it out.", "The hull is built from a list of measured and predicted phases of these elements, in the same method. Most of those were relaxed by a learned potential and then loosely by DFT, which in a few left the potential's cell as it was.", "In our tests the cohesive energies of 22 transition metals missed by 0.4 eV per atom on average, and a compound carries its elements' errors in proportion.", "The states at the Fermi level are averaged over about 0.1 eV.", "A label such as Y1 counts that element's sites, in the structure's order.", "The formation energy is relative to hcp Y (ferromagnetic in r²SCAN, unlike the real metal; the moments lower that metal by about 40 meV per Y atom), ferromagnetic fcc Ni and grey Sn.", "Our list of phases has no other structure of this formula, so none was compared.", "r²SCAN puts grey tin, the reference for Sn, about 0.1 eV per atom too far below white tin, the metal (against the real difference in Mehl et al., arXiv:2010.07168). So a metal's formation energy can be about 0.1 eV too high for each Sn atom, as our fit to measured intermetallics also finds, with a wide scatter. That changes its energy above the hull only where elemental Sn is a competing phase."], "values": {"formation_energy_eV_per_atom": -0.62, "energy_above_hull_meV_per_atom": 74, "cohesive_energy_eV_per_atom": 4.66, "band_gap_eV": 0.0, "states_at_fermi_level_per_eV_per_atom": 0.36, "unenhanced_sommerfeld_coefficient_mJ_per_K2_per_mol_of_atoms": 0.85, "density_g_per_cm3": 6.11, "volume_Å3_per_atom": 24.12, "magnetic_order": "none", "formation_energy_with_spin_orbit_eV_per_atom": -0.622, "band_gap_with_spin_orbit_eV": 0.0, "states_at_fermi_level_with_spin_orbit_per_eV_per_atom": 0.36, "dimensions_of_bonding": 3, "is_polar": false, "nearest_neighbours_Å": {"Ni–Sn": 2.76, "Y–Ni": 2.86}, "neighbours": {"Y1": "4 Ni (2 at 2.87, 1 at 3.16 and 1 at 3.38 Å), 3 Sn (1 at 3.13 and 2 at 3.15 Å) and 3 Y (2 at 3.60 and 1 at 3.62 Å)", "Y2": "3 Ni (2 at 2.86 and 1 at 3.32 Å), 4 Sn (1 at 3.10, 2 at 3.15 and 1 at 3.19 Å) and 1 Y at 3.62 Å", "Ni": "2 Sn at 2.76 Å and 7 Y at 2.86 to 3.38 Å", "Sn": "2 Ni at 2.76 Å (99° apart) and 7 Y at 3.10 to 3.19 Å"}, "lowest_mixture_of_other_formulas": [{"formula": "Y5Sn3", "space_group": "P6_3/mcm", "share_of_atoms": 0.667, "formation_energy_eV_per_atom": -0.866, "structure_is_from": "the Materials Project"}, {"formula": "YNi3", "space_group": "R-3m", "share_of_atoms": 0.333, "formation_energy_eV_per_atom": -0.349, "structure_is_from": "the Materials Project"}], "energy_above_that_mixture_meV_per_atom": 74}, "structure": {"cell": {"a": 6.071, "b": 4.185, "c": 8.124, "beta": 110.81}, "sites": [["Y", "2e", 0.2102, 0.25, 0.4518], ["Y", "2e", 0.2228, 0.25, 0.9], ["Ni", "2e", 0.6529, 0.25, 0.2908], ["Sn", "2e", 0.663, 0.25, 0.7909]], "relaxed_in": "r²SCAN", "before_relaxation": {"source": "a guess, made by putting other elements into a known structure and scaling its cell", "space_group": "P2_1/m", "cell": {"a": 5.973, "b": 4.322, "c": 7.953, "beta": 111.23}, "sites": [["Y", "2e", 0.2026, 0.25, 0.4452], ["Y", "2e", 0.2298, 0.25, 0.9063], ["Ni", "2e", 0.6653, 0.25, 0.2947], ["Sn", "2e", 0.6773, 0.25, 0.7921]]}}, "notes_on_the_results": {"notes": ["DFT reaches this structure both by itself and after a learned potential has taken the relaxation's first steps. No distortion of lower symmetry was looked for, except any that an order of spins or orbitals brings, so the crystal may be unstable against one.", "No lower state came from starting with parallel or opposed spins."]}, "run_times": {"relaxation_and_ground_state": ["The learned potential PET-OMat, first guess at the structure, which DFT may not use (8 atoms): 12 s on 4 vCPUs (AMD EPYC).", "r²SCAN single point, 10 runs (8 atoms): from 12 s (168 k-points, light settings) to 39 s (168 k-points, spin-polarised, light settings) on 4 vCPUs (AMD EPYC), summing to 3.5 min.", "r²SCAN single point, 5 runs: from 10 s (8 atoms, 480 k-points) to 26 s (16 atoms, 105 k-points, spin-polarised, light settings) on 16 vCPUs (AMD EPYC), summing to 88 s.", "r²SCAN relaxation, 3 runs (8 atoms): from 11 s (96 k-points, 6 steps) to 22 s (480 k-points, 4 steps) on 16 vCPUs (AMD EPYC), summing to 48 s.", "r²SCAN single point with band energies (8 atoms, 240 k-points, bands at 324 k-points): 13 s on 16 vCPUs (AMD EPYC).", "r²SCAN single point with density of states (8 atoms, 96 k-points, 768-point k-mesh for the density of states): 9 s on 16 vCPUs (AMD EPYC).", "r²SCAN+SOC single point with density of states (8 atoms, 96 k-points, 768-point k-mesh for the density of states): 43 s on 16 vCPUs (AMD EPYC).", "Together these used 68 vCPU-minutes."]}}